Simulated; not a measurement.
{"formula": "Rb4KNaBi2", "space_group": "P-6m2", "property": "refractive index and optical absorption", "method": {"name": "r²SCAN+rVV10 by independent particles, moved to HSE06's gap, without excitons, local fields, phonons or spin–orbit coupling", "program": "dft", "known_error": "In our test on PbTe, whose gap spin–orbit coupling nearly closes, this method falsely made it a solar cell of 28% efficiency."}, "notes": ["If p, d or f levels of Bi form a band edge, spin–orbit coupling mixes them, which can brighten a weak or forbidden transition, though not one that parity forbids.", "The remaining notes are on the crystal's structure and ground state.", "Without spin–orbit coupling, the gap in r²SCAN+rVV10 of a compound of Pb, Bi or Po can be far wider than the real one, as it is in PbTe and Bi₂Te₃.", "With spin–orbit coupling a gap in r²SCAN+rVV10 is usually too narrow, so it needn't be nearer the real one than the gap without."], "caution": "Some of these results are doubtful; see the notes after them.", "structure": {"cell": {"a": 6.027, "c": 11.523}, "sites": [["Rb", "2g", 0, 0, 0.3357], ["Rb", "2h", "1/3", "2/3", 0.1659], ["K", "1e", "2/3", "1/3", 0], ["Na", "1f", "2/3", "1/3", 0.5], ["Bi", "1a", 0, 0, 0], ["Bi", "1d", "1/3", "2/3", 0.5]], "relaxed_in": "r²SCAN+rVV10", "starting_structure": "a calculated one from the Open Quantum Materials Database"}, "values": {"refractive_index_at_long_wavelengths": 2.82, "electronic_permittivity": 7.97, "refractive_index_at_589_nm": 3.23, "refractive_index_at_589_nm_by_polarisation": {"across c": 3.33, "along c": 3.02}, "birefringence_at_long_wavelengths": 0.016, "birefringence_at_589_nm": 0.306, "abbe_number": null, "onset_of_direct_absorption_at_1_per_μm_eV": 0.61, "onset_above_band_gap_eV": 0.31, "onset_of_direct_absorption_at_10_per_μm_eV": 1.69, "direct_absorption_at_589_nm_per_μm": 35, "efficiency_of_an_ideal_solar_cell_0.5_μm_thick_by_direct_absorption_percent": 4.7}, "ground_state": {"method": "r²SCAN+rVV10", "program": "dft", "energy_above_hull_meV_per_atom": 12, "magnetic_order": "none"}, "notes_on_the_results": {"notes": ["Spin–orbit coupling takes much of HSE06's gap, so this spectrum, which lacks it, may be far from the real one.", "Every transition is moved up by 0.10 eV, which makes the least direct gap 0.37 eV, as in HSE06. The band gap in HSE06 is 0.31 eV, and without phonons nothing is absorbed between the two.", "The transition across r²SCAN+rVV10's least direct gap, at Γ, is weak: its Kane energy 2|p|²/m is 0.01 eV, as a mean over polarisations (0.02 across c and 0.00 along c). That is summed over the 2 transitions within about 0.03 eV of the lowest. The first transition at that point whose mean Kane energy is 1 eV or more lies 0.22 eV higher.", "The polarisations' onsets lie close together: their spread, from where one reaches 1 per μm to where all do, is 0.01 eV.", "Up to 7 eV, the mean ε₂, smoothed by 0.1 eV, has peaks of 9.3 at 2.1 eV, 9.2 at 3.1 eV and 2.2 at 6.6 eV.", "Light of 589 nm lies above the direct gap, so the index there is the real part of a complex one, which we haven't tested and which can change fast with the wavelength. The mean index doesn't rise from 656 nm to 486, where it is 3.31 and 2.29, so it has no Abbe number.", "Sunlight (AM1.5G) offers 68.9 mA/cm² above the band gap of 0.31 eV, of which a film 500 nm thick on a mirror, with no reflection at its front, absorbs 61.8 by direct transitions. With only the radiative loss of a perfect absorber with that gap, a film's efficiency would be 4.7%.", "Spin–orbit coupling, which is left out, leaves little or no band gap, and may move the onsets too. A solar cell's efficiency could be far from this one.", "The onsets share the error of HSE06's gap. In our tests on 27 semiconductors to which it gave under 1 eV, HSE06 missed the measured gap by 0.2 eV on average.", "The remaining notes are on the crystal's structure and ground state.", "Spin–orbit coupling takes the ground state's density of states at the Fermi level from 0.00 to 0.11 per eV per atom."]}, "run_times": {"this_property": ["HSE06 single point with band energies, 2 runs (8 atoms, 75 k-points): 34 s (bands at 3 k-points) and 46 s (bands at 5 k-points) on 16 vCPUs.", "r²SCAN+rVV10 single point with independent-particle optics (8 atoms, 108 k-points, 102 bands, k·p interpolation between the k-points): 73 s on 4 vCPUs (Intel Xeon).", "r²SCAN+rVV10 single point with independent-particle optics (8 atoms, 108 k-points, 1 k-point for the optics, 13 empty bands): 43 s on 4 vCPUs (Intel Xeon).", "Together these used 29 vCPU-minutes."]}}